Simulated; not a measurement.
{"formula": "C15H10BrClO3S", "space_group": "P-1", "property": "band gap", "method": {"name": "HSE06, without phonons or spin–orbit coupling, but for the values that name the coupling", "program": "dft", "known_error": ""}, "notes": ["HSE06's band edges were sought on its k-mesh, at points where the ground state's bands lie at or near their edges, and where its own levels pointed to a narrower gap. So a place that symmetry doesn't fix is usually taken from those bands, and is only rough.", "Coordinates of k are in the reciprocal axes of the conventional cell."], "structure": {"cell": {"a": 7.007, "b": 10.287, "c": 10.934, "alpha": 70.04, "beta": 88.68, "gamma": 70.66}, "sites": [["C", "2i", 0.1138, 0.384, 0.2936], ["C", "2i", 0.1168, 0.1606, 0.8685], ["C", "2i", 0.1552, 0.1277, 0.7553], ["C", "2i", 0.1772, 0.4251, 0.3898], ["C", "2i", 0.1763, 0.4226, 0.1686], ["C", "2i", 0.2037, 0.0474, -0.0151], ["C", "2i", 0.2768, 0.9862, 0.7629], ["C", "2i", 0.297, 0.9088, 0.333], ["C", "2i", 0.2981, 0.9226, 0.1947], ["C", "2i", 0.3069, 0.5059, 0.3608], ["C", "2i", 0.3066, 0.5032, 0.1399], ["C", "2i", 0.3271, 0.9055, -0.0063], ["C", "2i", 0.3655, 0.8729, 0.8799], ["C", "2i", 0.3723, 0.5434, 0.2364], ["C", "2i", 0.3874, 0.8269, 0.1314], ["H", "2i", 0.0272, 0.2703, 0.865], ["H", "2i", 0.0935, 0.2121, 0.6606], ["H", "2i", 0.1292, 0.3936, 0.487], ["H", "2i", 0.1269, 0.3892, 0.0947], ["H", "2i", 0.1479, 0.9108, 0.3662], ["H", "2i", 0.3243, 1.0025, 0.3446], ["H", "2i", 0.3576, 0.5374, 0.4357], ["H", "2i", 0.3561, 0.5333, 0.0429], ["H", "2i", 0.4132, 0.807, 0.3934], ["H", "2i", 0.4617, 0.7654, 0.8819], ["O", "2i", 0.1866, 0.0568, 0.1069], ["O", "2i", 0.339, 0.393, 0.8989], ["O", "2i", 0.3594, 0.3788, 0.6748], ["S", "2i", 0.4585, 0.3565, 0.7982], ["Br", "2i", 0.0588, 0.7292, 0.6655], ["Cl", "2i", 0.3228, 0.9517, 0.6178]], "relaxed_in": "r²SCAN+rVV10", "starting_structure": "a measured one from the Crystallography Open Database"}, "values": {"band_gap_eV": 4.0, "gap_type": "indirect, but nearly direct", "valence_top_at": "zone-boundary point k = (0, 0.5, 0)", "conduction_bottom_at": "near k = (0.12, 0.06, −0.12)", "least_direct_gap_eV": 4.03, "least_direct_gap_at": "Γ", "band_gap_with_spin_orbit_eV": 4.0}, "ground_state": {"method": "r²SCAN+rVV10", "program": "dft", "energy_above_hull_meV_per_atom": 271, "band_gap_eV": 3.3, "magnetic_order": "none"}, "notes_on_the_results": {"notes": ["Spin–orbit coupling doesn't change the gap in r²SCAN on this structure, and so is taken not to change HSE06's."]}, "run_times": {"this_property": ["HSE06 single point with band energies (62 atoms, 12 k-points, bands at 7 k-points): 60 s on 32 vCPUs (Intel Xeon).", "r²SCAN single point, 2 runs (62 atoms): 12 s (16 k-points) and 31 s (72 k-points) on 16 vCPUs (Intel Xeon).", "r²SCAN single point with band energies, 3 runs (62 atoms, 16 k-points): from 10 s (bands at 15 k-points) to 32 s (bands at 37 k-points) on 16 vCPUs, summing to 72 s.", "r²SCAN+SOC single point with band energies (62 atoms, 16 k-points, with a search for the band edges over many further k-points): 25 s on 16 vCPUs (AMD EPYC).", "Together these used 69 vCPU-minutes.", "Of these, the runs added for a study of the band edges with spin–orbit coupling (methods run: r²SCAN, r²SCAN+SOC) used 37 vCPU-minutes.", "A calculation may also rest on runs that weren't added for it."]}}